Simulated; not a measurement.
{"step": "Si3H8* → SiH3SiHSiH3* + H*", "covered_by": "N(CH3)2*, 5 in the cell, or 4.0 a nm²", "face": "tetragonal WSi₂(112)", "about": "Part of a network of reactions for the thermal atomic layer deposition of WSi2 on itself. The slab was cut from the crystal at rev-vdW-DF2's lattice (a = 3.226, c = 7.858 Å), and is 8.4 Å thick, with its lowest 57% of atoms held and Si outermost. In rev-vdW-DF2 it had the lowest surface energy of 19 endings of 9 low-index faces that aren't polar, each in its smallest cell, at chemical potentials midway between those of the film's equilibria with its two neighbouring solids. In rev-vdW-DF2's tests of this slab with Cl, CO and an adatom, a finer k-mesh than the energies' moved an energy of adsorption by up to 0.005 eV (0.3%), a wider cell (where the site was the same) by 0.04 eV (2.4%), and more held layers by 0.09 eV (5.5%), where the percentages are of those energies' mean size. Its outer atoms shift off their symmetric places, in patterns that lie within 0.02 eV a cell of one another. The film is taken to be this form of the crystal, though it may grow in another, or be amorphous.", "method": "Plane-wave PAW DFT in our DFT code. rev-vdW-DF2 made the structures and vibrations, from starts that learned potentials proposed, and r²SCAN+rVV10, optB88-vdW and RPBE are single points on those structures. optB88-vdW is close kin to rev-vdW-DF2, so their agreement shows little. RPBE has no dispersion, so it binds large fragments too weakly, to the slab and to each other. A star marks what is adsorbed. Energies are electronic, with no zero-point energy unless they say so. PET-MAD ran with D3 dispersion. The slab is W24Si60, with its lowest 48 atoms held, in a cell of 1.24 nm² by 30 Å, with a dipole correction. Its k-mesh is 2×2 shifted for structures and 3×3 for energies, which are extrapolated from a Gaussian smearing of 0.2 eV. Each energy had a search for lower electronic states. rev-vdW-DF2's also tested for a magnet, and the other methods have spin only where it found one. In a bond or a structure the slab's atoms are marked (s) and the layer's (l), and z is from the slab's highest atom under the layer alone. Atoms count as bonded within 1.22 times the sum of their covalent radii plus 0.1 Å, and hollows of different stacking aren't told apart. Wavenumbers are with the slab held still, so by the reduced mass the stretch of a bond to one of its atoms is too low, by up to about half where that atom is much the lighter. The layer is held still too, so the stretch of a heavy atom's bond to one of its light atoms can be several times too low. The layer's copies are spectators, and whatever the equation names is added to them. Every structure has that same count, which stay whole on the slab but are arranged anew, and its energy is taken against the layer alone, as its own search arranged it, which needn't be the lowest way. What is added can squeeze the spectators into the rest of a small cell, which can cost more than on a wide face at this coverage. Only a metal atom that is added, bare or in a complex, may bond to spectators, and not if one of its ligands is their like. Any other bond to one counts as another species, and so as another step. Whether such a layer would form, or last at a process's temperature, isn't tested here. Each reactant and product is at its lowest found, in a cell of its own with the whole layer. But Si3H8* was sought by landing the free molecule, so a lower form may lie behind a barrier. A path may pass through such a form, and the values still count from the given one.", "the_layer_alone_in_rev-vdW-DF2": {"copies_by_their_bonds": {"N to 1 Si": 5}}, "search": "The learned potential PET-MAD began 18 scans and 40 guesses with the bonds half made, tried tops in 96 further arrangements of the spectators, and refined the lowest. DFT tried 2 of its lowest paths, and a lower one may exist. Moves between sites, of the spectators too, are taken to be faster than the step.", "known_errors": ["Against 15 barriers of small molecules on Ru, Rh, Ir and NiAl, derived from measurements (three are those of functionals that match molecular beams, one of them RPBE), the mean absolute error was 0.41 eV (46% of the mean size) in rev-vdW-DF2, 0.50 (55%) in r²SCAN+rVV10, 0.35 (39%) in optB88-vdW and 0.16 (18%) in RPBE. On average rev-vdW-DF2 put the 7 from the gas 0.56 eV (77%) too low, the 5 splittings on the surface 0.29 eV (31%) too low and the 3 recombinations 0.28 eV (22%) too high. In rev-vdW-DF2, 29 differences between them of over 0.2 eV (0.87 on average) were 58% off, and 86% had the right sign. So rev-vdW-DF2 missed our pass mark (0.2 eV and 25%, with differences under 50% off and 85% right in sign). RPBE met it. Trends between faces are barely tested. No measured case had a halogen, a precursor or a large ligand, or was on Mo or a silicide.", "That check is of clean faces. Among spectators only two values were checked, water's binding among O on Ru and CO's barrier to burning among O on Rh (with 0.44 of a layer, against the measured 0.5), and the mean absolute error was 0.18 eV (20% of the mean size) in rev-vdW-DF2, 0.33 (37%) in r²SCAN+rVV10, 0.18 (21%) in optB88-vdW and 0.27 (30%) in RPBE. These are too few for a pass.", "A lower arrangement may exist. A fragment that is no step's reactant has seldom had such a start.", "Of 161 random states and tops on covered faces, a search twice as long from another seed found one lower by over 0.1 eV for 29 (18%), by 1.12 eV at most, and only a higher one for 25. It found one for 1 of the 2 that had none.", "In 14 random cases with no spin in the narrower cells, VASP's r²SCAN+rVV10 gave the saddles' heights over their two ends within 0.008 eV of this program's on average (1.0% of their mean size), and 0.04 eV at worst."], "outcome": "The top is a saddle that was converged on DFT's forces, with a negative curvature along its mode. DFT relaxations from its two sides gave the structures before and after it. Those could stop at 0.05 eV/Å, so either may be a shelf and no true minimum.", "top_above_the_reactants_eV": {"covered": {"rev-vdW-DF2": 1.13, "r²SCAN+rVV10": 1.09, "optB88-vdW": 1.2, "RPBE": 2.31, "range": "1.22 eV, 85% of their mean size (0.11 eV without RPBE)"}, "clean": {"rev-vdW-DF2": 0.31, "r²SCAN+rVV10": 0.32, "optB88-vdW": 0.39, "RPBE": 0.42}}, "top_above_the_free_molecule_eV": {"covered": {"rev-vdW-DF2": 0.7, "r²SCAN+rVV10": 0.64, "optB88-vdW": 0.6, "RPBE": 2.57, "range": "1.97 eV, 175% of their mean size (0.10 eV without RPBE)", "signs": "agree"}, "clean": {"rev-vdW-DF2": -0.23, "r²SCAN+rVV10": -0.2, "optB88-vdW": -0.24, "RPBE": 0.7}}, "top_above_the_products_eV": {"covered": {"rev-vdW-DF2": 1.43, "r²SCAN+rVV10": 1.52, "optB88-vdW": 1.49, "RPBE": 1.44, "range": "0.09 eV, 6% of their mean size (0.09 eV without RPBE)"}, "clean": {"rev-vdW-DF2": 1.63, "r²SCAN+rVV10": 1.81, "optB88-vdW": 1.69, "RPBE": 1.73}}, "reaction_energy_eV": {"covered": {"rev-vdW-DF2": -0.3, "r²SCAN+rVV10": -0.43, "optB88-vdW": -0.29, "RPBE": 0.87, "range": "1.30 eV, 275% of their mean size (0.14 eV without RPBE)", "signs": "differ, but only by RPBE's"}, "clean": {"rev-vdW-DF2": -1.32, "r²SCAN+rVV10": -1.5, "optB88-vdW": -1.3, "RPBE": -1.31}}, "rise_of_the_top_from_the_clean_face_eV": {"rev-vdW-DF2": 0.93, "r²SCAN+rVV10": 0.85, "optB88-vdW": 0.85, "RPBE": 1.87, "range": "1.02 eV, 91% of their mean size (0.08 eV without RPBE)", "signs": "agree"}, "rates": {"about": "By transition-state theory, at kT/h over the highest in free energy of the top and the two sides, with no tunnelling, diffusion or count of equivalent paths. Where two fragments meet, a constant is per site, and is to be multiplied by both coverages. The adsorbate's atoms vibrate harmonically on a rigid slab, with imaginary modes and those under 50 cm⁻¹ raised to that, which understates the entropy of what is loosely bound. They leave out the layer's own vibrations and the entropy of its arrangements.", "°C": [200, 300, 400], "forward": {"rev-vdW-DF2_zero_point_change_to_the_top_eV": -0.05, "rev-vdW-DF2_prefactor_over_the_top_at_300_°C_per_s": "5.2e+10", "log10_rate_constant_per_s": {"rev-vdW-DF2": [-0.8, 1.2, 2.6], "r²SCAN+rVV10": [-0.4, 1.6, 2.9], "optB88-vdW": [-1.6, 0.6, 2.1], "RPBE": [-13.3, -9.2, -6.2], "range": [12.9, 10.8, 9.1], "range_without_RPBE": [1.2, 1.0, 0.8]}}, "backward": {"rev-vdW-DF2_zero_point_change_to_the_top_eV": -0.07, "rev-vdW-DF2_prefactor_over_the_top_at_300_°C_per_s": "7.9e+12", "log10_rate_constant_per_s": {"rev-vdW-DF2": [-1.7, 0.9, 2.7], "r²SCAN+rVV10": [-2.6, 0.1, 2.1], "optB88-vdW": [-2.3, 0.4, 2.3], "RPBE": [-1.8, 0.8, 2.7], "range": [0.9, 0.8, 0.6], "range_without_RPBE": [0.9, 0.8, 0.6]}}, "from_the_gas": {"about": "Of an ideal gas that is trapped at every collision, and then either leaves or takes this step, on 15 sites a nm². It assumes a free way to where the path begins, which may be a ready hole in the layer, so the real chance may be orders of magnitude lower.", "collisions_per_site_and_s_at_10_Pa": [8400.0, 7600.0, 7000.0], "log10_chance_per_collision_if_the_way_in_is_free": {"rev-vdW-DF2": [-13.4, -12.0, -11.0], "r²SCAN+rVV10": [-12.8, -11.5, -10.6], "optB88-vdW": [-12.4, -11.2, -10.3], "RPBE": [-33.3, -28.4, -25.0], "range": [20.9, 17.2, 14.7], "range_without_RPBE": [1.0, 0.8, 0.7]}}}, "in_rev-vdW-DF2": {"apart": {"Si3H8*": "it lies clear of the slab", "H*": "H to 1 Si", "SiH3SiHSiH3*": "Si to 1 Si"}, "along_the_path": {"before": {"eV_against_the_top_on_the_structures_mesh": -0.99, "parting_Si5–H6_Å": 1.5, "bonded": "it lies clear of the slab"}, "top": {"eV_against_the_top_on_the_structures_mesh": 0.0, "parting_Si5–H6_Å": 1.64, "bonded": "Si to 1 Si"}, "after": {"eV_against_the_top_on_the_structures_mesh": -0.83, "parting_Si5–H6_Å": 2.85, "bonded": "Si to 1 Si; H to 1 Si"}}, "at_the_top": {"bonds_to_the_slab_Å": {"Si5–Si(s)": [2.87]}, "own_bonds_Å": {"Si1–H2": 1.5, "Si1–H3": 1.49, "Si1–H4": 1.5, "Si1–Si5": 2.36, "Si5–H6": 1.64, "Si5–H7": 1.5, "Si5–Si8": 2.37, "Si8–H9": 1.49, "Si8–H10": 1.49, "Si8–H11": 1.5}, "bader_charge_e": -0.19, "bader_charges_e": {"Si1": 1.89, "Si5": 1.06, "Si8": 1.89}, "work_function_eV": {"the_layer_alone": 3.69, "with_it": 4.07}, "wavenumbers_cm-1": "266i 84 91 104 108 124 168 240 267 298 379 397 438 472 491 544 622 672 784 836 855 909 923 941 945 1166 2106 2120 2127 2138 2155 2170 2220", "to_the_nearest_spectators_Å": ["H7–H(l) 2.16", "Si5–H(l) 2.87", "Si1–C(l) 3.41"], "structure_Å": "Si1 0.00 0.00 3.80; H2 1.05 -0.24 4.84; H3 0.40 1.24 3.08; H4 -1.29 0.24 4.52; Si5 -0.20 -1.93 2.45; H6 -0.53 -1.44 0.91; H7 -1.60 -2.38 2.69; Si8 0.93 -3.26 4.04; H9 0.90 -4.74 3.85; H10 2.36 -2.84 4.23; H11 0.20 -2.97 5.32; Si(s) 0.92 -2.82 -0.05; H(l) -3.59 -2.10 1.89; H(l) 2.28 -0.57 1.93; C(l) -2.07 2.17 2.18"}}, "notes": ["The two faces' tops are bound in unlike ways, so their difference includes a change of path.", "In RPBE the reactant lies above the free molecule at this structure, so barriers and rates from that state mean little there."], "run_times": ["a search for a fragment's layers with the learned potential PET-MAD (165 atoms): 5,395 s on 16 vCPUs (AMD EPYC).", "anneals by molecular dynamics, and relaxations with a learned potential, and not DFT (129 atoms): 86 s on one shared H100.", "relaxations with a learned potential, and not DFT (129 atoms): 1 s on one shared H100.", "rev-vdW-DF2 relaxation of a slab in our DFT code, 5 runs (129 atoms): 134 to 453 s each on 16 vCPUs (AMD EPYC, Intel Xeon).", "rev-vdW-DF2 single point on a slab in our DFT code, with a search for lower electronic states, 4 runs (129 to 140 atoms): 27 to 313 s each on 16 vCPUs (AMD EPYC).", "a search for a fragment's poses with the learned potential PET-MAD (95 atoms): 637 s on 16 vCPUs (AMD EPYC).", "a search for a step's saddles with the learned potential PET-MAD, 2 runs (95 to 140 atoms): 1,570 to 4,384 s each on 16 vCPUs (AMD EPYC, Intel Xeon).", "a search for a fragment's poses among spectators with the learned potential PET-MAD (140 atoms): 1,059 s on 16 vCPUs (AMD EPYC).", "rev-vdW-DF2 search for a saddle and its ends in our DFT code, with the learned potential PET-MAD choosing the steps (140 atoms): 2,656 s on 16 vCPUs (Intel Xeon).", "r²SCAN+rVV10 single point on a slab in our DFT code, with a search for lower electronic states, 2 runs (129 to 140 atoms): 130 to 163 s each on 16 vCPUs (AMD EPYC).", "optB88-vdW single point on a slab in our DFT code, with a search for lower electronic states, 2 runs (129 to 140 atoms): 58 to 91 s each on 16 vCPUs (AMD EPYC, Intel Xeon).", "RPBE single point on a slab in our DFT code, with a search for lower electronic states, 2 runs (129 to 140 atoms): 60 to 61 s each on 16 vCPUs (AMD EPYC, Intel Xeon).", "rev-vdW-DF2 force constants of an adsorbate by finite differences in our DFT code, 2 runs (140 atoms): 508 to 757 s each on 16 vCPUs (AMD EPYC, Intel Xeon)."]}